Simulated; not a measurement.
{"formula": "Sr3B2S6", "space_group": "C2/c", "property": "refractive index and optical absorption", "method": {"name": "r²SCAN by independent particles, moved to HSE06's gap, without excitons, local fields, phonons or spin–orbit coupling", "program": "dft", "known_error": "In our tests on 54 crystals with direct gaps over 1.2 eV, it missed the refractive index measured below the gap by 3% on average, while Abbe numbers were about a quarter too high, and absorption near the edge was often only half the measured."}, "notes": ["Local fields, which are strong in a molecule or a molecular ion, would lower the index most along its bonds, and can halve the birefringence.", "The onsets share the error of HSE06's gap. In our tests on 150 semiconductors to which it gave 1 to 4 eV, HSE06 missed the measured gap by 0.3 eV on average, and was up to about 1 eV too narrow in ionic ones.", "Coordinates of k are in the reciprocal axes of the conventional cell.", "The remaining notes are on the crystal's structure and ground state.", "The gap in r²SCAN is typically 20 to 30% too narrow, by our tests."], "values": {"refractive_index_at_long_wavelengths": 2.09, "electronic_permittivity": 4.35, "refractive_index_at_589_nm": 2.16, "refractive_index_at_589_nm_by_polarisation": {"at 41° from a": 2.02, "at 29° from c": 2.22, "along b": 2.22}, "birefringence_at_long_wavelengths": 0.178, "birefringence_at_589_nm": 0.204, "abbe_number": 21, "onset_of_direct_absorption_at_1_per_μm_eV": 4.13, "onset_above_band_gap_eV": 0.83, "onset_of_direct_absorption_at_10_per_μm_eV": 4.62, "direct_absorption_at_589_nm_per_μm": 0, "efficiency_of_an_ideal_solar_cell_0.5_μm_thick_by_direct_absorption_percent": 0.3}, "structure": {"cell": {"a": 10.241, "b": 6.646, "c": 15.514, "beta": 102.26}, "sites": [["Sr", "4e", 0, 0.0197, 0.25], ["Sr", "8f", 0.1631, 0.4863, 0.5868], ["B", "8f", 0.1383, 0.3966, 0.8648], ["S", "8f", 0.0743, 0.2027, 0.9295], ["S", "8f", 0.1108, 0.3417, 0.3923], ["S", "8f", 0.2216, 0.3068, 0.78]], "relaxed_in": "r²SCAN", "starting_structure": "a measured one from the Crystallography Open Database"}, "ground_state": {"method": "r²SCAN", "program": "dft", "energy_above_hull_meV_per_atom": 0, "magnetic_order": "none"}, "notes_on_the_results": {"notes": ["Every transition is moved up by 0.64 eV, which makes the least direct gap 3.34 eV, as in HSE06. The band gap in HSE06 is 3.29 eV, and without phonons nothing is absorbed between the two.", "The transition across r²SCAN's least direct gap, at a point near k = (0.57, 0, −0.44), is forbidden or nearly so: its Kane energy 2|p|²/m is under 0.01 eV. The first transition at that point whose mean Kane energy is 1 eV or more lies 1.46 eV higher.", "Direct absorption that is under 1 per μm, but can still matter in a thick piece, begins at the least direct gap of 3.34 eV.", "Some polarisation reaches 1 per μm at 4.04 eV, and at 4.20 eV all of them do, a spread of 0.16 eV.", "Up to 10 eV, the mean ε₂, smoothed, has peaks of 5.2 at 5.3 eV and 7.1 at 7.5 eV."]}, "run_times": {"this_property": ["HSE06 single point with band energies (22 atoms, 30 k-points, bands at 4 k-points): 2.1 min on 32 vCPUs (AMD EPYC).", "r²SCAN single point with independent-particle optics, 2 runs (22 atoms, 36 k-points): 23 s (1 k-point for the optics, 73 empty bands) and 8.8 min (126 empty bands) on 4 vCPUs (AMD EPYC).", "Together these used 1.8 vCPU-hours."]}}